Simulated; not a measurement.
{"formula": "AlCr2VO6", "space_group": "R3", "property": "magnetic ordering temperature, exchange couplings and magnons", "method": {"name": "r²SCAN+U (U = 1 eV on Cr and 1 eV on V) fit to collinear orders' energies, with a classical Monte Carlo", "program": "The DFT code and UppASD 6.0.2", "known_error": "On oxides and fluorides with a U it was mostly too low, and came within a quarter of the measured ordering temperature for 7 of 9 in our first test but only 1 of 11 in a second, where it gave 0.1 to 2 times the measured one, and it was far too high for a ferromagnetic iodide."}, "notes": ["These values belong to the calculated collinear order, which may well not be the real one, and another order would have others.", "The couplings are from the energies of collinear orders, with the relaxed crystal held. 23 runs were made, in cells of up to 20 atoms. The k-meshes have 50 to 100 points.", "The Curie–Weiss temperature is much rougher than an ordering temperature, and can have the wrong sign where couplings compete.", "A coupling's neighbours are the number of such pairs that an atom of its first site has, on average.", "With a U the couplings and magnons may still be too strong. Classical spins order too low, which can hide that in the temperature.", "An element's sites are numbered as they come in the structure.", "The remaining notes are on the crystal's structure and ground state.", "In our tests on oxides, the gap in r²SCAN with a U missed measured ones by 0.5 eV on average, and was about as often too wide as too narrow.", "r²SCAN+U can choose the wrong magnetic order, or give one to a crystal that really has none."], "caution": "Some of these results are doubtful; see the notes after them.", "structure": {"cell": {"a": 4.936, "c": 13.55}, "sites": [["Al", "3a", 0, 0, 0], ["Cr", "3a", 0, 0, 0.1987], ["Cr", "3a", 0, 0, 0.6984], ["V", "3a", 0, 0, 0.4999], ["O", "9b", -0.0002, 0.7016, 0.0981], ["O", "9b", 0.0133, 0.3603, 0.2693]], "relaxed_in": "r²SCAN+U (U = 1 eV on Cr and 1 eV on V)", "starting_structure": "a calculated one from the Alexandria database"}, "values": {"curie_temperature_K": null, "mean_field_temperature_K": null, "curie_weiss_temperature_K": -56, "model_keeps_the_order": true, "magnon_bandwidth_meV": null, "mean_spins_with_what_they_induce_μB": {"Cr1": 3.0, "Cr2": 3.0, "V": 2.0}, "chief_couplings": [{"pair": "Cr2–V", "distance_Å": 2.69, "neighbours": 1, "spins": "parallel", "J_meV": 4.9}, {"pair": "Cr2–V", "distance_Å": 3.39, "neighbours": 3, "spins": "parallel", "J_meV": 4.9}, {"pair": "Cr2–V", "distance_Å": 5.62, "neighbours": 3, "spins": "parallel", "J_meV": 0.46}, {"pair": "Cr1–V", "distance_Å": 2.88, "neighbours": 3, "spins": "opposed", "J_meV": -19.6}, {"pair": "Cr1–Cr2", "distance_Å": 3.64, "neighbours": 3, "spins": "opposed", "J_meV": 3.5}, {"pair": "Cr1–Cr2", "distance_Å": 3.64, "neighbours": 3, "spins": "opposed", "J_meV": 1.1}, {"pair": "Cr1–Cr1", "distance_Å": 4.94, "neighbours": 6, "spins": "parallel", "J_meV": -1.5}, {"pair": "Cr2–Cr2", "distance_Å": 5.34, "neighbours": 6, "spins": "parallel", "J_meV": -0.5}]}, "ground_state": {"method": "r²SCAN+U", "program": "dft", "energy_above_hull_meV_per_atom": 17, "magnetic_order": "ferrimagnetic", "kind_of_order_is_decided_in_this_method": false}, "notes_on_the_results": {"notes": ["They are fitted to E = −Σ J e·e over pairs of unit vectors, so a positive J favours parallel spins. There are 16 couplings, out to 6.0 Å, which take in those of longer bonds. Of the couplings, 8 are too small to tell from none, and taken as none. The fit has no separate term for one bond within that reach. The fit misses the energies by 0.40 meV per spin, where those energies span 53 meV per spin. With only 7 of the couplings it misses by 0.60, so the others may be standing in for something else, and the results are rough.", "All of one atom's couplings add up to: Cr1 +35.8, Cr2 +4.08, V +79.7 meV. In such a sum each counts as positive where it favours this order. In the model, parallel spins lie 30 meV per spin above this order, with the structure held.", "This order isn't quite stable in the model, but cooling it in UppASD finds nothing that is lower by a thousandth of its energy.", "In a classical Monte Carlo (UppASD) it orders at 89 K, against 213 K in mean field. Near its ordering temperature its more weakly coupled spins have lost most of their order, which loosens the ties among the rest. So that temperature is from a second Monte Carlo, on a larger sample that is shaped for the stiffness left there. It is only an estimate, and may be the temperature at which the order spreads across one of that sample's layers. In one direction its order has next to no stiffness, since its layers or chains are hardly coupled or since couplings cancel, and a lone layer or chain of such spins never quite orders. So the Monte Carlo's figure is only an estimate: the temperature at which the order spreads across the finite sample that was simulated, or across one of its layers. Whether and where the real crystal orders would depend on its anisotropy and on quantum fluctuations, which are left out. In a ferrimagnet the Curie–Weiss temperature describes only the susceptibility far above the transition, and says little about the transition itself. But the spins that order there have next to no net moment, which lies on others that would order lower, so that is no Curie temperature.", "Since this order isn't stable in the model, it has no magnons.", "With the same couplings, quantum spins that all had one S would have mean-field and Curie–Weiss temperatures (S + 1)/S times as large as these classical ones. But the model's moments differ in size, and if the real spins do too, no such factor holds.", "The remaining notes are on the crystal's structure and ground state.", "The magnetic order is undecided, since the lowest states are too close to rank with confidence.", "The gap depends on the order: in r²SCAN+U and on the same k-points, another state, with opposed spins and no net moment, has a gap that is 0.08 eV narrower."]}, "run_times": {"this_property": ["r²SCAN+U single point, 12 runs (spin-polarised): from 12 s (10 atoms, 100 k-points) to 29 s (20 atoms, 50 k-points) on 4 vCPUs (AMD EPYC), summing to 3.9 min.", "r²SCAN+U single point, 11 runs (20 atoms, 60 k-points, spin-polarised): 16 to 27 s each on 16 vCPUs (AMD EPYC), summing to 3.9 min.", "UppASD, classical Heisenberg Monte Carlo temperature scan with the model's ground state (3 spins and 22 couplings per cell, supercells of some thousands of spins): 44 s on 16 vCPUs (Intel Xeon).", "UppASD, classical Heisenberg Monte Carlo temperature scan on a larger sample (a supercell of some tens of thousands of spins): 3.3 min on 16 vCPUs (Intel Xeon).", "Together these used 2.4 vCPU-hours."]}}